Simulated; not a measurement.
{"formula": "Tl2ThBr4Cl2", "space_group": "C2/m", "property": "refractive index and optical absorption", "method": {"name": "r²SCAN+rVV10 by independent particles, moved to HSE06's gap, without excitons, local fields, phonons or spin–orbit coupling", "program": "dft", "known_error": "In our tests on 54 crystals with direct gaps over 1.2 eV, it missed the refractive index measured below the gap by 3% on average, while Abbe numbers were about a quarter too high, and absorption near the edge was often only half the measured."}, "notes": ["If p, d or f levels of Tl form a band edge, spin–orbit coupling mixes them, which can shrink the spread between polarisations.", "The onsets share the error of HSE06's gap. In our tests on ten halides of Tl or Pb, HSE06 without spin–orbit coupling missed the measured gap by 0.3 eV on average, either way.", "In our tests on five halides of Tl or Pb, HSE06's gap with the coupling was 0.4 to 1.0 eV narrower than the measured one.", "Coordinates of k are in the reciprocal axes of the conventional cell.", "The remaining notes are on the crystal's structure and ground state.", "Without spin–orbit coupling, the gap in r²SCAN+rVV10 of a halide of Tl or Pb is typically about 10% too narrow.", "With spin–orbit coupling a gap in r²SCAN+rVV10 is usually too narrow, so it needn't be nearer the real one than the gap without."], "caution": "Some of these results are doubtful; see the notes after them.", "values": {"refractive_index_at_long_wavelengths": 2.0, "electronic_permittivity": 4.0, "refractive_index_at_589_nm": 2.06, "refractive_index_at_589_nm_by_polarisation": {"at 51° from a": 2.04, "along b": 2.06, "at 13° from c": 2.09}, "birefringence_at_long_wavelengths": 0.045, "birefringence_at_589_nm": 0.051, "abbe_number": 22, "onset_of_direct_absorption_at_1_per_μm_eV": 4.51, "onset_above_band_gap_eV": 0.15, "onset_of_direct_absorption_at_10_per_μm_eV": 4.98, "direct_absorption_at_589_nm_per_μm": 0, "efficiency_of_an_ideal_solar_cell_0.5_μm_thick_by_direct_absorption_percent": 0.0}, "structure": {"cell": {"a": 12.911, "b": 7.608, "c": 7.773, "beta": 127.88}, "sites": [["Tl", "4i", 0.2402, 0, 0.745], ["Th", "2a", 0, 0, 0], ["Br", "8j", 0.0487, 0.2584, 0.793], ["Cl", "4i", 0.2524, 0, 0.3416]], "relaxed_in": "r²SCAN+rVV10", "starting_structure": "a calculated one from the Alexandria database"}, "ground_state": {"method": "r²SCAN+rVV10", "program": "dft", "energy_above_hull_meV_per_atom": 43, "magnetic_order": "none"}, "notes_on_the_results": {"notes": ["Every transition is moved up by 0.55 eV, which makes the least direct gap 4.45 eV, as in HSE06. The band gap in HSE06 is 4.36 eV, and without phonons nothing is absorbed between the two.", "The transition across r²SCAN+rVV10's least direct gap, at a point near k = (1, 0.06, 0), is allowed: its Kane energy 2|p|²/m is 1.55 eV, as a mean over polarisations.", "Some polarisation reaches 1 per μm at 4.45 eV, and at 4.81 eV all of them do, a spread of 0.37 eV. The first polarisation lies perpendicular to the bc plane and the last along c, 90° apart.", "Up to 11 eV, the mean ε₂, smoothed by 0.1 eV, has peaks of 7.6 at 6.8 eV, 3.7 at 8.9 eV and 3.4 at 10.7 eV.", "Spin–orbit coupling, which is left out, narrows the least direct gap by 0.31 eV, and may move the onsets by as much.", "The remaining notes are on the crystal's structure and ground state.", "The crystal's relaxation moved far from the starting structure."]}, "run_times": {"this_property": ["HSE06 single point with band energies (9 atoms, 16 k-points, bands at 6 k-points): 13 s on 16 vCPUs (Intel Xeon).", "r²SCAN+rVV10 single point with independent-particle optics (9 atoms, 60 k-points, 105 bands, k·p interpolation between the k-points): 60 s on 4 vCPUs (Intel Xeon).", "r²SCAN+rVV10 single point with independent-particle optics (9 atoms, 60 k-points, 1 k-point for the optics, 37 empty bands): 37 s on 4 vCPUs (Intel Xeon).", "Together these used 9.9 vCPU-minutes."]}}